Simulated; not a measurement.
{"formula": "Sc2AuN", "space_group": "Cmcm", "property": "electric field gradients and quadrupole couplings", "method": {"name": "r²SCAN", "program": "dft", "known_error": "These runs use the DFT code's usual PAW data, as the ground state did."}, "notes": ["The gradients are for atoms at rest. Vzz is the tensor's principal value of largest size. A coupling is the size of eQVzz/h, for the isotope's tabulated quadrupole moment Q (Stone, IAEA, INDC(NDS)-0833, 2021). A site's number counts its element's sites in the structure's order.", "Spin–orbit coupling is left out, which can move the gradients at and beside Au. In our tests it moved some heavy elements' by next to nothing, and Bi's in Bi₂Se₃ by over half.", "The gradients are those of the magnetic state, whose order, uneven filling of the orbitals or slight distortion can give a site a gradient or an asymmetry that the structure's symmetry forbids. Where it makes a site's atoms differ, the largest is given. An NQR line leaves out the hyperfine field of that order, which would split it."], "caution": "Some of these results are doubtful; see the notes after them.", "values": {"sites": {"Sc1": {"Vzz_1e21_V_per_m2": 1.67, "asymmetry": 0.07, "isotope": "45Sc", "quadrupole_coupling_size_MHz": 8.91, "highest_NQR_line_MHz": 1.91}, "Sc2": {"Vzz_1e21_V_per_m2": 2.35, "asymmetry": 0.31, "isotope": "45Sc", "quadrupole_coupling_size_MHz": 12.5, "highest_NQR_line_MHz": 2.66}, "Au": {"Vzz_1e21_V_per_m2": 20.7, "asymmetry": 0.29, "Vzz_axis": "along a", "isotope": "197Au", "quadrupole_coupling_size_MHz": 274, "highest_NQR_line_MHz": 139}, "N": {"Vzz_1e21_V_per_m2": -0.33, "asymmetry": 0.03, "isotope": "14N", "quadrupole_coupling_size_MHz": 0.165, "highest_NQR_line_MHz": 0.125}}}, "structure": {"cell": {"a": 3.181, "b": 17.088, "c": 4.561}, "sites": [["Sc", "4c", 0, 0.1039, 0.25], ["Sc", "4c", 0, 0.2879, 0.25], ["Au", "4c", 0, 0.4531, 0.25], ["N", "4c", 0, 0.7022, 0.25]], "relaxed_in": "r²SCAN", "starting_structure": "a calculated one from the Alexandria database"}, "ground_state": {"method": "r²SCAN", "program": "dft", "energy_above_hull_meV_per_atom": 122, "magnetic_order": "ferromagnetic", "kind_of_order_is_decided_in_this_method": false}, "notes_on_the_results": {"notes": ["By Löwdin's projections in the DFT code, Au's d orbitals hold 9.62 electrons, and dxy + dx²−y² − (dxz + dyz)/2 − dz² is −0.05, with z along the axis of Vzz. These counts move charge from anions to cations, so they compare only between sites with like neighbours, and to about 0.03 electron. A positive imbalance makes Vzz more positive, but uneven p orbitals, which aren't counted, often outweigh it.", "The gradient at Au is less sure than the known error says. Those of linear gold(I) were 11 to 38% too small, and those of square-planar gold(III) up to 1.9 mm/s off, most of all where the measured one is near zero.", "At Sc1, Sc2 and N, a coarser mesh of k-points may change the gradient by up to a quarter, or by 0.04 × 10²¹ V/m² where it is small.", "The remaining notes are on the crystal's structure and ground state.", "The magnetic order is undecided, since the lowest states are too close to rank with confidence. DFT often gives a metal weak moments that the real one lacks, so this one's may not be real."]}, "run_times": {"this_property": ["r²SCAN single point with electric field gradients (8 atoms, 3,240 k-points, spin-polarised): 2.8 min on 16 vCPUs (Intel Xeon).", "r²SCAN single point with electric field gradients on a coarser k-mesh as a check (8 atoms, 1,440 k-points, spin-polarised): 1.9 min on 4 vCPUs (Intel Xeon).", "r²SCAN single point (8 atoms, 972 k-points, spin-polarised): 22 s on 16 vCPUs (AMD EPYC).", "Together these used 57 vCPU-minutes."]}}